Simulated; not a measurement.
{"formula": "HgCd2SeS2", "space_group": "Cmc2_1", "property": "quasiparticle band gap", "method": {"name": "G₀W₀ from r²SCAN, without phonons or spin–orbit coupling, but for the values that name the coupling", "program": "dft", "known_error": "In our tests on 16 semiconductors with heavy atoms, none an oxide, G₀W₀ from r²SCAN missed the measured band gap by 0.2 eV on average without spin–orbit coupling, and by 0.13 with it."}, "notes": ["For the gap with spin–orbit coupling, each band edge is moved as the coupling moves it in r²SCAN.", "The DFT code gives the quasiparticle levels, and our own scripts extrapolate them in plane waves and k-points and interpolate them onto a denser mesh of k-points."], "values": {"band_gap_eV": 1.5, "gap_type": "direct", "valence_top_at": "Γ", "conduction_bottom_at": "Γ", "least_direct_gap_eV": 1.5, "numerical_error_eV": 0.08, "quasiparticle_weight_at_valence_top": 0.75, "quasiparticle_weight_at_conduction_bottom": 0.78, "gap_between_the_same_states_in_r²SCAN_eV": 0.86, "gap_between_the_same_states_with_bare_exchange_eV": 6.6, "band_gap_with_spin_orbit_eV": 1.46, "least_direct_gap_with_spin_orbit_eV": 1.46}, "structure": {"cell": {"a": 12.623, "b": 7.278, "c": 6.87}, "sites": [["Hg", "4a", 0, 0.1774, 0], ["Cd", "8b", 0.1722, 0.3383, 0.4831], ["Se", "4a", 0, 0.1718, 0.6115], ["S", "8b", 0.1696, 0.3363, 0.114]], "relaxed_in": "r²SCAN+rVV10", "starting_structure": "a calculated one from the Alexandria database"}, "ground_state": {"method": "r²SCAN+rVV10", "program": "dft", "energy_above_hull_meV_per_atom": 29, "band_gap_eV": 0.81, "band_gap_with_spin_orbit_eV": 0.78, "magnetic_order": "none"}, "notes_on_the_results": {"notes": ["G₀W₀ starts from r²SCAN without rVV10, whose gap on this structure is 0.86 eV.", "On 48 k-points, with the screening and the empty bands cut off at 100 eV, G₀W₀'s gap is an unconverged 1.30 eV. Extrapolating the mesh, from 24 and 48 points, changes that by +0.07 eV. Extrapolating the basis, by runs with harder PAW files and cutoffs of up to 260 eV on a coarser mesh, and by a remainder that is fitted to higher cutoffs in small cells, changes it by +0.13 eV. The numerical error is about ±0.08 eV, mostly from the k-mesh."]}, "run_times": {"this_property": ["G₀W₀@r²SCAN quasiparticle energies with their ground state, 2 runs (12 atoms): 36 s (24 k-points, 805 bands, 100 eV screening cutoff) and 46 s (6 k-points, 1,607 bands, 165 eV screening cutoff) on 16 vCPUs (AMD EPYC).", "G₀W₀@r²SCAN quasiparticle energies with their ground state, 2 runs (12 atoms): 51 s (48 k-points, 805 bands, 100 eV screening cutoff) and 96 s (6 k-points, 3,092 bands, 260 eV screening cutoff) on 60 vCPUs (Intel Xeon).", "G₀W₀@r²SCAN quasiparticle energies with their ground state, 2 runs (12 atoms, 6 k-points): 28 s (805 bands, 100 eV screening cutoff) and 44 s (859 bands, 105 eV screening cutoff) on 4 vCPUs (AMD EPYC).", "r²SCAN+rVV10 single point with band energies (12 atoms, 72 k-points, bands at 11 k-points): 18 s on 4 vCPUs (AMD EPYC 9R45).", "r²SCAN single point, 2 runs (12 atoms): 14 s (36 k-points) and 27 s (120 k-points) on 4 vCPUs (AMD EPYC).", "r²SCAN single point with band energies (12 atoms, 72 k-points, bands at 84 k-points): 18 s on 16 vCPUs (AMD EPYC).", "r²SCAN single point with band energies (12 atoms, 72 k-points, bands at 4 k-points): 24 s on 4 vCPUs (AMD EPYC).", "r²SCAN+SOC single point with band energies (12 atoms, 60 k-points, with a search for the band edges over many further k-points): 32 s on 16 vCPUs (AMD EPYC).", "Together these used 3.2 vCPU-hours."]}}